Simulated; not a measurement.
{"formula": "BaGe2", "space_group": "P4_332", "property": "relaxed structure and formation energy", "method": {"name": "r²SCAN", "program": "dft", "known_error": "On alloys and other crystals with few anions or none in our tests, it missed measured formation enthalpies by 0.05 eV per atom and volumes by 1.5% on average. Its competing phases and elements may have used any of our builds. Put on one zero, their energies agreed within 0.13 meV per atom in nine of ten, but about one magnetic run in fifty ended in another state."}, "notes": ["A learned potential took the relaxation's first steps, and DFT finished it. No distortion of lower symmetry was looked for, except any that an order of spins or orbitals brings, so the crystal may be unstable against one.", "The hull is built from a list of measured and predicted phases of these elements, in the same method. Most of those were relaxed by a learned potential and then loosely by DFT, which in a few left the potential's cell as it was.", "The formation energy is relative to bcc Ba and diamond Ge."], "caution": "Some of these results are doubtful; see the notes after them.", "structure": {"cell": {"a": 6.944}, "sites": [["Ba", "4a", 0.125, 0.125, 0.125], ["Ge", "8c", 0.426, 0.426, 0.426]], "relaxed_in": "r²SCAN", "before_relaxation": {"source": "a calculated one from the Alexandria database", "space_group": "P4_332", "cell": {"a": 7.013}, "sites": [["Ba", "4a", 0.125, 0.125, 0.125], ["Ge", "8c", 0.4262, 0.4262, 0.4262]]}}, "values": {"formation_energy_eV_per_atom": -0.581, "energy_above_hull_meV_per_atom": 50, "cohesive_energy_eV_per_atom": 3.85, "band_gap_eV": 0.36, "gap_is_direct": false, "least_direct_gap_eV": 0.43, "density_g_per_cm3": 5.6, "volume_Å3_per_atom": 27.91, "magnetic_order": "none", "dimensions_of_bonding": 3, "is_polar": false, "nearest_neighbours_Å": {"Ge–Ge": 2.56, "Ba–Ge": 3.43}, "neighbours": {"Ba": "8 Ge (6 at 3.43 and 2 at 3.62 Å) and 6 Ba at 4.25 Å [6 more Ge at 4.08 Å]", "Ge": "3 Ge at 2.56 Å and 4 Ba (3 at 3.43 and 1 at 3.62 Å) [3 more Ba at 4.08 Å]"}, "lowest_mixture_of_other_formulas": [{"formula": "Ba3Ge5", "space_group": "Cmcm", "share_of_atoms": 0.889, "formation_energy_eV_per_atom": -0.643, "structure_is_from": "the Materials Project"}, {"formula": "Ge", "share_of_atoms": 0.111}], "energy_above_that_mixture_meV_per_atom": -10}, "measured": ["Measured on BaGe2 (orthorhombic, Pnma): band gap 1.0 eV.", "Measured on BaGe2 (orthorhombic BaSi2 type, Pnma): density 5.14 g/cm³.", "Measured on BaGe2 (I41/amd): volume 27.76 Å³/atom (diffraction).", "Measured on BaGe2 (I41/amd): volume 27.93 Å³/atom (diffraction)."], "notes_on_the_results": {"notes": ["With a gap as narrow as this crystal's, r²SCAN can put the wrong valley lowest, as it does in Ge.", "The crystal lies 50 meV per atom above another structure of this formula, one from the Materials Project in space group Pnma. That structure has a formation energy of −0.631 eV per atom and 30.6 Å³ per atom, and is listed with 24 atoms in its primitive cell. On its own mesh of k-points, that structure's gap is 0.8 eV in r²SCAN (a full calculation, which looks between those k-points, may find it up to 1 eV narrower, or closed). The Materials Project or the COD lists a sample in that space group.", "No moments survive from a start with parallel spins.", "The band gap is indirect, from a point near k = (0.32, 0, 0) to a point near k = (0.2, 0, 0). At their nearest, the two edges' k-points lie 0.11 Å⁻¹ apart. The least direct gap lies at a point near k = (0.28, 0, 0). Here k is in the reciprocal axes of the conventional cell.", "In r²SCAN, a gap as narrow as this crystal's is often half the real one, or less."]}, "run_times": {"relaxation_and_ground_state": ["The learned potential PET-MAD, first guess at the structure, which DFT may not use (12 atoms): 11 s on 4 vCPUs (AMD EPYC).", "r²SCAN single point, 2 runs (12 atoms): 13 s (108 k-points) and 29 s (32 k-points, spin-polarised) on 4 vCPUs (Intel Xeon).", "r²SCAN relaxation (12 atoms, 54 k-points, 5 steps): 29 s on 4 vCPUs (Intel Xeon).", "r²SCAN single point with band energies, 3 runs (12 atoms, 108 k-points): from 14 s (bands at 19 k-points) to 80 s (bands at 46 k-points) on 4 vCPUs, summing to 2.2 min.", "Together these used 14 vCPU-minutes."]}}